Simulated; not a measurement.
{"formula": "SmCdGa", "space_group": "P-62m", "property": "electric field gradients and quadrupole couplings", "method": {"name": "r²SCAN", "program": "our DFT code", "known_error": "In our tests on 74 crystals, 83 quadrupole couplings of various elements lay typically 10% from the measured ones, and within 25% four times in five, though small ones can be far off."}, "notes": ["The gradients are for atoms at rest. Vzz is the tensor's principal value of largest size. A coupling is the size of eQVzz/h, for the isotope's tabulated quadrupole moment Q (Stone, IAEA, INDC(NDS)-0833, 2021). A site's number counts its element's sites in the structure's order.", "In our tests on five metals of lanthanides with 4f in the core, each relaxed in both codes, our DFT code's and VASP's gradients at atoms other than the lanthanide and Pt differed by up to a quarter, and small ones and their asymmetries by more.", "Any hyperfine field from the 4f moments of Sm is left out.", "The remaining notes are on the crystal's structure and ground state.", "Sm is calculated as trivalent, with its 4f electrons held in the core, so their moment and levels are left out. Its PAW file is pslibrary's, regenerated with an added f projector that was set by agreement with VASP."], "caution": "Some of these results are doubtful; see the notes after them.", "values": {"sites": {"Sm": {"Vzz_1e21_V_per_m2": null}, "Cd": {"Vzz_1e21_V_per_m2": -3.54, "asymmetry": 0.73}, "Ga1": {"Vzz_1e21_V_per_m2": 1.46, "asymmetry": 0.0, "Vzz_axis": "along c", "isotope": "69Ga", "quadrupole_coupling_size_MHz": 6.03, "highest_NQR_line_MHz": 3.01}, "Ga2": {"Vzz_1e21_V_per_m2": -6.83, "asymmetry": 0.0, "Vzz_axis": "along c", "isotope": "69Ga", "quadrupole_coupling_size_MHz": 28.3, "highest_NQR_line_MHz": 14.1}}}, "structure": {"cell": {"a": 7.317, "c": 4.44}, "sites": [["Sm", "3f", 0.4217, 0, 0], ["Cd", "3g", 0.7521, 0, 0.5], ["Ga", "1a", 0, 0, 0], ["Ga", "2d", "1/3", "2/3", 0.5]], "relaxed_in": "r²SCAN", "starting_structure": "a calculated one from the Materials Project"}, "ground_state": {"method": "r²SCAN", "program": "our DFT code", "energy_above_hull_meV_per_atom": 0, "magnetic_order_without_4f_moments": "none"}, "notes_on_the_results": {"notes": ["In 10²¹ V/m², Vzz comes out as −10.5 (asymmetry 0.84) at Sm. That isn't given as a value, since the 4f electrons are frozen as a round shell, which leaves out their own gradient.", "By Löwdin's projections, Ga1's p orbital along the axis of Vzz holds 1.13 electrons, and the two across it 1.03 each on average; Ga2's p orbital along the axis of Vzz holds 1.00 electrons, and the two across it 0.98 each on average. These counts move charge from anions to cations, so they compare only between sites with like neighbours, and to about 0.03 electron. In our tests an imbalance of under 0.2 electron followed the gradient poorly.", "At Cd, a coarser mesh of k-points may change the gradient by up to a quarter, or by 0.04 × 10²¹ V/m² where it is small.", "Where the asymmetry is near 1, Vzz's sign and axis say little.", "The remaining notes are on the crystal's structure and ground state.", "Only estimates put some other structures of this formula higher, so one may still be lower. They rest partly on a stored DFT result in VASP's r²SCAN, shifted by a fit to the scale of our DFT code's r²SCAN, and partly on a structure that a learned potential relaxed, and DFT didn't."]}, "run_times": {"this_property": ["Our DFT code, r²SCAN single point with electric field gradients (9 atoms, 2,299 k-points): 24 s on 16 vCPUs (AMD EPYC).", "Our DFT code, r²SCAN single point with electric field gradients (9 atoms, 1,134 k-points): 60 s on 4 vCPUs (AMD EPYC).", "Our DFT code, r²SCAN single point (9 atoms, 539 k-points): 47 s on 4 vCPUs (AMD EPYC).", "Together these used 14 vCPU-minutes."]}}